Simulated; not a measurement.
{"formula": "LaAg4Zn8", "space_group": "I4/mmm", "property": "optical response and colour of a metal", "method": {"name": "r²SCAN", "program": "dft", "known_error": "In our tests on 21 metals, its reflectance near 633 nm missed the measured one by 4 percentage points in the median, but by 19 to 28 in copper, TiN and AuAl₂, and in an earlier test by 38 in VN."}, "notes": ["The spectrum is that of independent particles, without local fields or spin–orbit coupling. The free electrons' damping isn't calculated, but taken as 0.1 eV. The transitions between bands are smeared by 0.1 eV, and their lifetimes, which would smooth peaks and dips, are left out.", "A reflectance is a flat surface's at normal incidence, and the colour is that of its mirror reflection in daylight. They and ε are means over polarisations. The film is free-standing and has that mean ε, and the sunlight is AM1.5G. The sphere is far smaller than the wavelength, and a value for a range is a mean over photon energy. The dip is the lowest clear local minimum from 390 to 750 nm, and its place is only rough.", "r²SCAN puts the filled d bands of Ag too high, so any transitions from them begin too low, in a true metal by some tenths of an eV. r²SCAN misplaces the f levels of La, so the transitions from or to them are unreliable.", "The lowest plasmon is taken as the first energy at which ε₁ rises through zero with an ε₂ under 2, or under 5 if that zero is sharp. The strongest peak of energy loss can lie far higher. Over 8 eV ε₁ often grazes zero, so the plasmon can be many eV wide, and another zero could have counted. Its energy hasn't been tested against measurement."], "structure": {"cell": {"a": 9.116, "c": 5.404}, "sites": [["La", "2a", 0, 0, 0], ["Ag", "8f", 0.25, 0.25, 0.25], ["Zn", "8i", 0.3592, 0, 0], ["Zn", "8j", 0.2762, 0.5, 0]], "relaxed_in": "r²SCAN", "starting_structure": "a calculated one from the Alexandria database"}, "values": {"unscreened_plasma_energy_of_free_electrons_eV": 5.04, "least_unscreened_plasma_energy_over_polarisations_eV": 4.69, "polarisation_of_plasmon_and_onset": "along c", "lowest_plasmon_eV": 10.27, "interband_onset_eV": null, "reflectance_percent": {"450 nm": 59, "550 nm": 73, "633 nm": 70, "650 nm": 71}, "permittivity_at_633_nm": {"ε1": -13, "ε2": 16}, "dip_in_reflectance": {"wavelength_nm": 390, "reflectance_percent": 49}, "interband_ε2": {"0.5 eV": 168, "0.75 eV": 73, "1 eV": 36, "1.25 eV": 22, "1.5 eV": 18, "2 eV": 16, "3 eV": 8.3, "5 eV": 5.5}, "plasmonic_quality_−ε1/ε2_at_633_nm": 0.83, "colour_CIELAB": {"L*": 88, "a*": -5, "b*": 10, "C*": 11}, "sunlight_absorbed_by_an_opaque_piece_percent": 24, "daylight_through_a_10_nm_film_percent": 28, "width_of_hyperbolic_range_eV": 0.0, "absorption_of_a_small_sphere_in_water_um2_per_um3": {"400 to 700 nm": 22, "700 to 1350 nm": 3.0}, "mean_interband_ε2_from_800_to_2500_nm": 52}, "ground_state": {"method": "r²SCAN", "program": "dft", "energy_above_hull_meV_per_atom": 98, "magnetic_order": "none"}, "notes_on_the_results": {"notes": ["The free electrons' plasma energy is 5.04 eV (4.7 across c and 5.7 along c). The plasmon is given for light polarised along c, where the crystal conducts best. With the transitions between bands, the lowest plasmon lies at 10.27 eV, where that polarisation's ε₁ rises through zero and ε₂, with the free electrons' part, is 1.2.", "Up to 8 eV, the mean ε₂ of the transitions between bands has a local peak of 10 at 3.4 eV. For light polarised along c, the ε₂ of the transitions between bands is already over 1 at 0.3 eV, the lowest energy that is looked at, so no onset is given. A clear window, in which it stays under 1 just above the plasmon, is looked for only where the plasmon lies under 5 eV.", "At 633 nm, depending on the polarisation, it reflects 72% across c and 65% along c, a contrast of 7 points.", "The absorption of a small sphere of it in water has no strong, clear peak between 0.5 and 5 eV, but rises to 96 μm² per μm³ by 5 eV. The sphere's plasmon needs ε₁ near −3.5 and a small ε₂."]}, "run_times": {"this_property": ["r²SCAN single point with independent-particle optics (13 atoms, 256 k-points, 128-point k-mesh for the optics, 174 bands, k·p interpolation between the k-points): 3.2 min on 4 vCPUs (Intel Xeon)."]}}